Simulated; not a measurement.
{"formula": "EuTiO3", "space_group": "Pm-3m", "property": "relaxed structure and ground state", "method": {"name": "r²SCAN0", "program": "our DFT code", "in_general": "The crystal is relaxed with density functional theory in our DFT code, a plane-wave PAW code, using r²SCAN0, a hybrid of r²SCAN with a quarter of exact exchange, with spin. DFT starts from a learned potential's guess (PET-MAD or PET-OMat) where that lies near the starting structure, and from the starting structure too where the guess goes far. A few collinear magnetic orders are tried wherever a moment survives, and the relaxation keeps the starting symmetry unless such an order lowers it. All this is at 0 K, for perfectly ordered crystals, without zero-point energy, spin–orbit coupling, a Hubbard U or long-range dispersion forces. Here r²SCAN relaxes each crystal first and searches its magnetic orders. r²SCAN0 then relaxes it again on a coarser k-mesh, and its energy is corrected to the usual mesh by the change that r²SCAN shows between the two. In HSE06, where we tested it, that leaves an error of about 2 meV per atom in an insulator, and up to 20 in a metal. Where both functionals give a crystal no moments and a gap of over 0.15 eV, and r²SCAN shows that the coarser mesh displaces its structure, that is corrected in the same way.", "caveats": ["With divalent europium a hybrid's gap can depend on the code. In HSE06, on the same structures of 18 such crystals, VASP's gap was 6 to about 75% narrower than that of our DFT code, with a median of 13%. The difference was mostly about 0.2 eV, so it matters most in narrow gaps. Our DFT code is probably nearer to HSE06's own result, since its all-electron and PAW gaps agreed within 3% in three such crystals, though no independent code has confirmed that."]}, "notes": ["Eu's 4f electrons are in the valence. Functionals often place such levels poorly, and we haven't tested r²SCAN0 on them."], "caution": "Some of these results are doubtful; see the notes after them.", "values": {"volume_Å3_per_atom": 11.69, "density_g_per_cm3": 7.04, "band_gap_eV": 1.56, "least_direct_gap_eV": 1.56, "magnetic_order": "antiferromagnetic", "net_spin_moment_μB_per_formula_unit": 0.0, "largest_atomic_spin_moment_μB": 6.85}, "structure": {"cell": {"a": 3.881}, "sites": [["Eu", "1a", 0, 0, 0], ["Ti", "1b", 0.5, 0.5, 0.5], ["O", "3c", 0, 0.5, 0.5]], "relaxed_in": "r²SCAN0", "starting_structure": "a measured one from the Crystallography Open Database", "before_relaxation": {"space_group": "Pm-3m", "cell": {"a": 3.905}, "sites": [["Eu", "1a", 0, 0, 0], ["Ti", "1b", 0.5, 0.5, 0.5], ["O", "3c", 0, 0.5, 0.5]]}}, "measured": ["Measured at an unlisted temperature: a = 3.905 Å (Brous et al., Acta Crystallographica 6, 67, 1953; COD 2310755). The relaxed volume is 1.8% smaller."], "notes_on_the_results": {"notes": ["Relaxed EuTiO₃: space group Pm-3m, 5 atoms in the primitive cell, 11.69 Å³ per atom, 7.04 g/cm³", "Neighbours: Eu has 12 O at 2.74 Å [EuO₁₂ cuboctahedron]. Ti has 6 O at 1.94 Å [TiO₆ octahedron]. O has 2 Ti at 1.94 Å (180° apart) and 4 Eu at 2.74 Å. The shortest Eu–Ti distance is 3.36 Å, Eu–Eu 3.88 Å and Ti–Ti 3.88 Å.", "Formation energy: −3.484 eV per atom, from distorted bcc Eu (space group Cmme, antiferromagnetic in the lowest state that our search found in r²SCAN0), ω-Ti (space group P6/mmm; r²SCAN0 puts this form 25 meV per atom lower than hcp Ti) and O₂ molecules.", "Magnetism: antiferromagnetic, with no net moment. Spins are opposed in all of the Eu–Eu pairs at 3.88 Å and in none at 5.49 Å. The spins form alternating (111) layers, 2.2 Å apart. The pairs that O bridges at over 140° are Eu–O–Eu at 5.49 Å (180°), all parallel. The moments within atomic spheres, whose radii are about 0.4 of each atom's shortest bond and so grow with it, are Eu ±6.85 μB. r²SCAN searched the magnetic orders from 16 collinear starts, and its best with opposed spins was then relaxed in r²SCAN0 too. In r²SCAN0 that lies 0.3 meV per Eu above parallel spins, which is too little to rank them. In r²SCAN itself, the best order with opposed spins lies 3.8 meV per Eu below parallel spins.", "r²SCAN0 began from r²SCAN's result, and ran on a coarser k-mesh. r²SCAN makes this crystal a metal, unlike r²SCAN0, so it can't correct the energy for that mesh, which may leave it off by a few meV per atom.", "r²SCAN had relaxed the crystal to 11.86 Å³ per atom.", "Band gap (r²SCAN0): 1.56 eV, direct. That is in the zone of the magnetic cell, which is twice as large as the crystal's primitive cell and folds its bands. On this structure r²SCAN has no gap."]}, "run_times": {"this_calculation": ["Our DFT code, r²SCAN single point, 30 runs (spin-polarised): from 4 s (5 atoms, 256 k-points, light settings) to 23 s (20 atoms, 108 k-points, light settings) on 4 vCPUs, summing to 4.6 min.", "Our DFT code, r²SCAN relaxation (5 atoms, 686 k-points, spin-polarised, 5 steps): 9 s on 4 vCPUs (Intel Xeon).", "Our DFT code, r²SCAN+U single point, 9 runs (spin-polarised): from 3 s (5 atoms, 128 k-points) to 16 s (20 atoms, 64 k-points, light settings) on 4 vCPUs, summing to 73 s.", "Our DFT code, r²SCAN+U single point (20 atoms, 216 k-points, spin-polarised): 13 s on 16 vCPUs (AMD EPYC).", "Our DFT code, r²SCAN0 single point, 3 runs (spin-polarised): from 12 s (5 atoms, 256 k-points) to 21 s (10 atoms, 128 k-points) on 16 vCPUs (AMD EPYC), summing to 50 s.", "Our DFT code, PBEsol+U single point, 2 runs (spin-polarised): 3 s (10 atoms, 3×3×3 k-mesh) and 3 s (5 atoms, 54 k-points) on 4 vCPUs (Intel Xeon).", "Our DFT code, r²SCAN0 single point, 2 runs (spin-polarised): 33 s (10 atoms, 128 k-points) and 33 s (5 atoms, 256 k-points) on 16 vCPUs.", "Our DFT code, r²SCAN0 relaxation, 2 runs (spin-polarised, 5 steps): 31 s (5 atoms, 256 k-points) and 79 s (10 atoms, 128 k-points) on 16 vCPUs (AMD EPYC).", "Our DFT code, r²SCAN single point with band energies, 2 runs (10 atoms, 9×9×9 k-mesh, spin-polarised): 9 s (bands at 72 k-points) and 11 s (bands at 232 k-points) on 16 vCPUs (AMD EPYC).", "Our DFT code, r²SCAN single point with band energies (10 atoms, 9×9×9 k-mesh, bands at 12 k-points, spin-polarised): 31 s on 4 vCPUs (Intel Xeon).", "Our DFT code, r²SCAN0 single point with band energies (10 atoms, 5×5×5 k-mesh, bands at 1 k-point, spin-polarised): 52 s on 16 vCPUs (Intel Xeon).", "Together these used 1.8 vCPU-hours."]}}